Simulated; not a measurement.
{"material": "amorphous SiO₂/largely crystalline HfO₂ with an oxide layer of 50% In and 50% Nb, at 10.9×10¹⁴ cations/cm²", "family": "thinner and thicker dipole layers between amorphous silica and largely crystalline hafnia", "design": {"dopant": "Nb", "codopant": "In", "share": 50, "cations": 12}, "added_cations_1e14_per_cm2": {"In": 5.44, "Nb": 5.44}, "method": "Learned potentials made this structure. NEP89 quenched the two films, and PET-MAD relaxed them, and then, with every mass set to 25 u, melted the middle of the stack at 5000 K, held it at 3200 K for 4.5 ps, cooled it to 1400 K in 9 ps and then to 100 K, and relaxed it. r²SCAN at 500 eV (PAW, Γ point, dipole correction) then relaxed it for up to 12 steps, towards 0.12 eV/Å. Atoms tagged 0 stayed where the potentials put them, and those tagged 2 moved as one body. The undoped stacks' and crystalline oxides' values were calculated beforehand in the DFT code, with the same PAW files. A threshold shift is the vacuum step of a blank, which is the same stack with a layer of HfO₂, less this stack's. The blank's layer has as many cations as this one. What HSE06 adds to the blank is taken from a blank with eight. No cell was tested for whether bonds still join the silica to the hafnia.", "check_against_measurements": "At this dose the method failed its check. With La, Al and Y, mean shifts from the blank were 0.37 V off, where predicting no shift gives 0.29, though the three came out in the measured order. From the stack with no layer, which wasn't the check's zero, they were 0.20 V off. The measured values were interpolated or scaled from other doses, and the other elements and quantities are unchecked at this one. No measured shift was compared for In. No measured shift was compared for Nb.", "limits": "There is no silicon channel, gate metal or fixed charge, and the layer was put at the interface by hand. The potentials have no explicit long-range electrostatics. PET-MAD's energies favour large dipoles more than r²SCAN's do, so it probably exaggerates differences between layers. The slab's free faces can set its gap. The melt's height is fixed by an assumed volume for each oxide, which the added thickness mostly repeats.", "note": "This is one small glass. Its step scatters from glass to glass by 0.6 to 1.2 V, depending on the layer, so only the mean of many is a prediction. A state's shares are as the DFT code divides it among the atoms, and another division would give other shares.", "zero_of_the_shifts": "The blank only adds HfO₂ to HfO₂, which should shift nothing, yet its vacuum step lies 0.41 ± 0.05 V from that of the stack with no layer, for an unknown cause. So the zero of these shifts is unsure by about that much, and those from the blank were mostly more negative than the measured ones. This layer's mean shift is negative from the blank and positive from the stack with no layer, so the calculation doesn't show which way it moves a threshold.", "threshold_shift_of_all_cells_V": {"mean": -0.185, "standard_error": 0.071, "cells": 127, "mean_from_the_stack_with_no_layer": 0.226}, "r2SCAN": {"vacuum_step_hafnia_less_silica_eV": -1.589, "slab_gap_eV": 3.272, "highest_filled_state_shares": {"O": 0.95, "Si": 0.0, "Hf": 0.05, "In": 0.0, "Nb": 0.0}, "lowest_empty_state_shares": {"O": 0.32, "Si": 0.0, "Hf": 0.05, "In": 0.06, "Nb": 0.57}, "threshold_shift_V": -0.394, "largest_force_left_eV_per_angstrom": 0.366, "dopants": {"In": {"effective_coordination_number": 4.64, "oxygen_bond_angstrom": 2.115, "share_of_its_oxygens_on_Si": 0.44, "share_of_its_oxygens_on_Hf": 0.37}, "Nb": {"effective_coordination_number": 4.6, "oxygen_bond_angstrom": 1.926, "share_of_its_oxygens_on_Si": 0.23, "share_of_its_oxygens_on_Hf": 0.46}}, "Si_O_Si_bridges": 40, "oxygens_on_one_Si": 16, "O_O_bonds": 0}, "structure_from_the_learned_potentials": {"cell_angstrom": [10.5, 10.5, 31.0], "elements": "O Si O O O O O O O O O O O Si Si Si O O Si Si O O O O Si Si O Si Si O Si O Si O O O O Si O Si Si O O O Si O O O O O Si O O O O O O O Si O Si O Si O O Si Si Si Si O O O Hf O O Hf Hf O O O O O O O O O O O O Hf O O O Hf O Hf O O O O O O Hf O Hf O O Hf Hf Hf O O Hf O O O Hf Hf O O O O Hf O Hf Hf O Hf O Hf O Hf O O Hf Hf O O O Hf O O O Hf In O O O Nb O O In O O Nb O O In O In In O O O In O O Nb Nb Nb O O O O O O O O Nb O", "tags": "011001110001000011001101111100011001001110000010100101100001111000110011111211222221112122211112112122211122112122221122112121221122211222111212111111111111111111111111111111111111", "positions_angstrom": [[9.02, 7.674, 6.147], [5.909, 3.072, 13.977], [1.915, 0.21, 15.081], [6.569, 7.898, 8.757], [5.704, 0.952, 7.799], [0.21, 10.457, 17.654], [5.266, 8.594, 11.581], [2.602, 1.684, 9.851], [7.184, 9.766, 6.21], [5.627, 4.313, 5.581], [6.888, 3.154, 7.466], [1.017, 3.025, 11.48], [9.786, 10.264, 6.107], [10.114, 6.482, 6.485], [3.222, 9.884, 6.428], [6.782, 3.162, 5.838], [10.376, 9.525, 12.336], [1.85, 8.522, 16.405], [4.653, 4.762, 6.847], [9.652, 3.538, 6.122], [5.529, 6.191, 10.421], [0.607, 7.499, 10.919], [3.261, 10.345, 7.98], [5.714, 2.684, 9.858], [4.625, 7.123, 11.388], [1.857, 6.861, 10.006], [1.832, 9.648, 9.973], [9.78, 8.119, 11.7], [9.175, 4.836, 8.744], [6.327, 1.685, 5.347], [5.993, 0.391, 6.275], [7.074, 10.037, 10.295], [2.673, 9.275, 15.104], [0.166, 2.249, 5.98], [3.303, 5.57, 6.422], [0.363, 5.234, 12.661], [5.41, 5.811, 7.813], [2.508, 6.942, 6.84], [2.419, 8.504, 13.716], [5.143, 2.321, 11.322], [7.75, 8.827, 9.446], [2.224, 7.022, 8.432], [3.272, 8.268, 6.347], [9.987, 6.098, 8.077], [8.67, 9.215, 6.638], [1.891, 0.118, 5.806], [8.643, 8.065, 10.554], [4.352, 3.371, 7.684], [5.083, 0.702, 11.5], [10.084, 5.055, 5.675], [0.534, 0.724, 6.51], [9.763, 4.515, 10.224], [1.067, 7.062, 6.128], [2.073, 0.872, 12.423], [6.174, 2.948, 12.395], [8.748, 9.251, 8.259], [8.274, 3.358, 5.266], [9.363, 3.619, 7.705], [5.638, 2.512, 8.272], [3.698, 2.926, 11.71], [6.132, 9.964, 11.621], [3.03, 6.157, 15.152], [0.567, 4.544, 11.211], [4.597, 10.316, 5.707], [0.81, 0.624, 8.139], [6.348, 6.304, 9.013], [2.319, 2.09, 11.418], [0.333, 7.828, 16.272], [2.168, 0.381, 9.029], [7.698, 5.417, 9.008], [4.864, 1.949, 14.555], [1.734, 5.284, 10.326], [0.115, 7.369, 19.621], [1.709, 6.274, 20.327], [7.514, 8.712, 21.937], [2.031, 0.724, 25.301], [2.227, 10.273, 18.209], [1.909, 3.606, 19.991], [3.78, 7.122, 25.733], [3.78, 9.929, 25.674], [7.278, 9.931, 25.681], [7.282, 1.873, 25.732], [3.78, 4.68, 25.679], [7.218, 3.429, 21.994], [1.875, 3.374, 17.175], [6.929, 6.035, 21.476], [9.02, 4.726, 23.725], [9.177, 8.893, 19.926], [9.029, 7.448, 23.918], [9.029, 0.726, 25.304], [5.529, 9.974, 23.72], [3.58, 5.82, 18.551], [3.297, 1.082, 17.178], [7.427, 2.447, 20.015], [3.868, 9.035, 18.492], [2.03, 5.974, 25.306], [0.24, 8.787, 22.032], [9.197, 3.324, 20.107], [9.019, 9.975, 23.72], [7.258, 4.064, 17.28], [7.278, 4.682, 25.687], [5.529, 4.726, 23.724], [5.531, 0.725, 25.305], [1.679, 8.743, 19.692], [5.51, 4.675, 21.618], [3.776, 3.516, 22.088], [3.78, 1.87, 25.731], [0.281, 3.311, 24.206], [1.797, 9.914, 21.568], [2.272, 4.773, 21.67], [2.028, 4.722, 23.723], [9.278, 6.6, 20.807], [3.782, 8.56, 24.203], [2.031, 2.196, 23.914], [5.53, 7.447, 23.92], [2.027, 9.971, 23.718], [3.558, 7.521, 20.03], [7.419, 7.567, 20.24], [0.278, 9.93, 25.671], [0.281, 7.122, 25.731], [8.304, 6.289, 15.687], [3.442, 8.732, 21.719], [0.281, 8.559, 24.202], [7.437, 0.865, 21.1], [7.28, 3.316, 24.208], [8.951, 10.15, 21.657], [7.282, 7.124, 25.734], [3.781, 3.311, 24.205], [0.388, 3.766, 22.05], [5.666, 5.244, 18.072], [0.282, 1.871, 25.73], [9.029, 5.976, 25.309], [5.532, 2.198, 23.92], [5.866, 3.858, 19.736], [1.878, 4.817, 18.425], [5.531, 5.975, 25.31], [9.03, 2.199, 23.918], [0.279, 4.68, 25.677], [3.96, 5.999, 21.43], [0.445, 2.216, 20.588], [10.47, 5.547, 18.504], [2.03, 7.445, 23.916], [7.682, 6.108, 18.548], [7.28, 8.565, 24.206], [8.86, 4.825, 21.641], [5.535, 7.189, 19.413], [1.969, 0.8, 19.96], [9.556, 3.671, 16.619], [3.342, 2.686, 16.125], [7.141, 9.024, 15.726], [9.936, 8.651, 15.189], [5.617, 8.595, 17.383], [2.395, 3.37, 14.66], [7.383, 3.05, 14.625], [8.047, 2.25, 16.208], [0.412, 6.215, 15.974], [9.024, 7.436, 12.974], [5.846, 0.014, 14.773], [10.044, 7.956, 17.705], [1.358, 5.133, 14.406], [0.055, 0.001, 14.227], [4.543, 3.826, 16.948], [8.13, 1.461, 18.239], [6.345, 7.259, 13.935], [2.076, 9.379, 11.909], [6.591, 1.133, 16.348], [0.356, 0.951, 22.09], [9.018, 10.227, 18.411], [4.763, 6.229, 14.634], [7.978, 7.746, 14.573], [7.286, 9.153, 18.508], [5.295, 4.499, 14.416], [4.278, 9.273, 15.502], [9.727, 0.682, 19.929], [6.89, 10.057, 13.052], [4.293, 6.386, 12.768], [5.47, 6.628, 16.51], [9.237, 1.14, 15.311], [8.902, 5.283, 17.221], [3.148, 7.489, 10.795]]}, "structure_after_r2SCAN": {"cell_angstrom": [10.5, 10.5, 31.0], "elements": "O Si O O O O O O O O O O O Si Si Si O O Si Si O O O O Si Si O Si Si O Si O Si O O O O Si O Si Si O O O Si O O O O O Si O O O O O O O Si O Si O Si O O Si Si Si Si O O O Hf O O Hf Hf O O O O O O O O O O O O Hf O O O Hf O Hf O O O O O O Hf O Hf O O Hf Hf Hf O O Hf O O O Hf Hf O O O O Hf O Hf Hf O Hf O Hf O Hf O O Hf Hf O O O Hf O O O Hf In O O O Nb O O In O O Nb O O In O In In O O O In O O Nb Nb Nb O O O O O O O O Nb O", "tags": "011001110001000011001101111100011001001110000010100101100001111000110011111211222221112122211112112122211122112122221122112121221122211222111212111111111111111111111111111111111111", "positions_angstrom": [[9.02, 7.674, 6.147], [6.287, 2.882, 13.915], [2.516, -0.012, 14.988], [6.569, 7.898, 8.757], [5.704, 0.952, 7.799], [1.004, 10.095, 17.509], [5.153, 8.59, 11.587], [2.647, 1.628, 9.9], [7.184, 9.766, 6.21], [5.627, 4.313, 5.581], [6.888, 3.154, 7.466], [0.982, 2.886, 11.441], [9.786, 10.264, 6.107], [10.114, 6.482, 6.485], [3.222, 9.884, 6.428], [6.782, 3.162, 5.838], [10.605, 9.4, 12.221], [2.368, 8.208, 16.218], [4.653, 4.762, 6.847], [9.652, 3.538, 6.122], [5.587, 6.166, 10.44], [0.623, 7.33, 10.727], [3.261, 10.345, 7.98], [5.651, 2.665, 9.857], [4.681, 7.042, 11.442], [1.91, 6.684, 9.963], [1.853, 9.609, 9.928], [9.93, 8.064, 11.574], [9.175, 4.836, 8.744], [6.327, 1.685, 5.347], [5.993, 0.391, 6.275], [6.998, 10.012, 10.24], [3.106, 8.979, 14.904], [0.166, 2.249, 5.98], [3.303, 5.57, 6.422], [0.692, 5.136, 12.609], [5.41, 5.811, 7.813], [2.508, 6.942, 6.84], [2.528, 8.301, 13.561], [5.135, 2.273, 11.332], [7.751, 8.827, 9.441], [2.224, 7.022, 8.432], [3.272, 8.268, 6.347], [9.987, 6.098, 8.077], [8.67, 9.215, 6.638], [1.891, 0.118, 5.806], [8.668, 8.117, 10.565], [4.352, 3.371, 7.684], [5.03, 0.654, 11.493], [10.084, 5.055, 5.675], [0.534, 0.724, 6.51], [9.793, 4.509, 10.225], [1.067, 7.062, 6.128], [2.052, 0.755, 12.438], [6.264, 2.87, 12.31], [8.748, 9.251, 8.259], [8.274, 3.358, 5.266], [9.363, 3.619, 7.705], [5.638, 2.512, 8.272], [3.686, 2.854, 11.79], [6.101, 9.929, 11.589], [3.485, 5.832, 15.227], [0.645, 4.438, 11.15], [4.597, 10.316, 5.707], [0.81, 0.624, 8.139], [6.348, 6.304, 9.013], [2.322, 2.01, 11.455], [0.816, 7.624, 16.075], [2.168, 0.381, 9.029], [7.698, 5.417, 9.008], [5.259, 1.757, 14.53], [1.811, 5.091, 10.192], [0.957, 6.929, 19.412], [2.526, 5.81, 20.169], [8.373, 8.258, 21.787], [2.891, 0.236, 25.134], [3.014, 9.851, 18.036], [2.785, 3.171, 19.854], [4.64, 6.634, 25.566], [4.64, 9.441, 25.506], [8.139, 9.443, 25.514], [8.142, 1.385, 25.565], [4.641, 4.192, 25.512], [8.073, 2.974, 21.833], [2.324, 2.694, 17.235], [7.791, 5.576, 21.298], [9.881, 4.238, 23.558], [10.052, 8.482, 19.81], [9.89, 6.96, 23.75], [9.89, 0.238, 25.136], [6.389, 9.486, 23.553], [4.416, 5.435, 18.49], [4.103, 0.594, 16.979], [8.282, 1.983, 19.84], [4.648, 8.601, 18.316], [2.891, 5.486, 25.139], [1.109, 8.318, 21.883], [10.046, 2.888, 19.92], [9.88, 9.487, 23.552], [7.875, 3.726, 16.985], [8.139, 4.194, 25.52], [6.39, 4.238, 23.557], [6.392, 0.237, 25.138], [2.511, 8.29, 19.524], [6.368, 4.211, 21.46], [4.636, 3.056, 21.92], [4.641, 1.382, 25.564], [1.142, 2.823, 24.038], [2.639, 9.455, 21.414], [3.139, 4.329, 21.513], [2.888, 4.234, 23.556], [10.148, 6.121, 20.593], [4.643, 8.072, 24.035], [2.892, 1.708, 23.747], [6.391, 6.959, 23.753], [2.888, 9.483, 23.551], [4.377, 7.076, 19.888], [8.291, 7.133, 20.103], [1.139, 9.442, 25.504], [1.142, 6.634, 25.564], [8.761, 6.053, 15.58], [4.279, 8.268, 21.579], [1.141, 8.071, 24.034], [8.281, 0.431, 20.967], [8.141, 2.828, 24.041], [9.792, 9.719, 21.505], [8.142, 6.636, 25.567], [4.642, 2.823, 24.038], [1.245, 3.291, 21.888], [6.415, 4.834, 17.934], [1.143, 1.383, 25.563], [9.89, 5.488, 25.142], [6.393, 1.71, 23.752], [6.72, 3.428, 19.556], [2.772, 4.318, 18.249], [6.392, 5.487, 25.142], [9.891, 1.711, 23.75], [1.14, 4.192, 25.509], [4.823, 5.542, 21.266], [1.301, 1.771, 20.408], [11.423, 5.209, 18.17], [2.891, 6.957, 23.749], [8.507, 5.659, 18.383], [8.14, 8.077, 24.038], [9.72, 4.36, 21.474], [6.383, 6.808, 19.271], [2.798, 0.351, 19.793], [10.197, 3.446, 16.276], [3.778, 2.288, 16.04], [7.56, 8.805, 15.633], [10.382, 8.508, 15.092], [6.445, 8.187, 17.386], [2.786, 3.113, 14.67], [7.806, 2.682, 14.395], [8.533, 1.989, 16.035], [0.781, 6.025, 15.696], [9.335, 7.261, 12.854], [6.161, -0.223, 14.8], [10.649, 7.652, 17.573], [1.874, 4.907, 14.23], [0.628, -0.082, 14.048], [4.879, 3.499, 16.94], [8.882, 1.052, 18.026], [6.787, 7.015, 13.823], [2.314, 9.235, 11.782], [7.079, 0.915, 16.27], [1.193, 0.488, 21.908], [9.827, 9.827, 18.261], [5.206, 6.071, 14.653], [8.414, 7.499, 14.49], [8.133, 8.742, 18.426], [5.79, 4.34, 14.428], [4.705, 8.766, 15.106], [10.506, 0.306, 19.759], [6.964, 9.998, 12.937], [4.51, 6.29, 12.838], [6.084, 6.292, 16.449], [9.775, 0.923, 15.168], [9.699, 5.035, 16.95], [3.168, 7.276, 10.842]]}, "run_times": ["melt and quench of 2 cells with the learned potential PET-MAD, 64 runs (180 atoms): 2,372 to 5,645 s each on 4 vCPUs (AMD EPYC, Intel Xeon).", "r²SCAN relaxation, 128 runs (180 atoms): 135 to 1,018 s each on 16 vCPUs (AMD EPYC, Intel Xeon).", "HSE06 single point, 4 runs (180 atoms): 771 to 895 s each on 16 vCPUs (AMD EPYC)."]}